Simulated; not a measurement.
{"formula": "Rb4Ce3NpS8", "space_group": "R-3m", "property": "magnetic ground state among collinear orders", "method": {"name": "r²SCAN+rVV10", "program": "dft", "known_error": "On compounds of Ce, Yb and the actinides in our tests, it told rightly whether a magnet has a net moment or is an antiferromagnet in 29 of 41, and gave moments to 30 of 43 that have no magnetic order."}, "notes": ["The moments are spins alone, and a site's is that within a sphere whose radius is about 0.4 of its atom's shortest bond.", "r²SCAN leaves the 4f electron of trivalent Ce at the Fermi level, which can make an insulator a metal. A partly filled 4f shell has several states in r²SCAN, and a calculation can end in one that is up to 0.1 eV per atom above the lowest.", "A partly filled 5f shell has several states in r²SCAN, and a calculation can end in one that is up to 0.1 eV per atom above the lowest, with another gap and another ranking of the magnetic orders.", "The moments on neptunium are the spins alone, without the orbital moment, which opposes the spin and is usually as large or larger. The real moments on neptunium, and their order, may be quite different, or they may vanish.", "r²SCAN puts the filled 5f levels of neptunium too high and the empty ones too low, so the real gap may be much wider than r²SCAN's.", "The moment on Ce is the spin alone, without the orbital moment, which opposes the spin and is usually larger."], "caution": "Some of these results are doubtful; see the notes after them.", "values": {"magnetic_order": "ferromagnetic", "kind_of_order_is_decided_in_this_method": false, "net_moment_μB_per_formula_unit": 7.0, "magnetisation_T": 0.17, "site_moments_μB": {"Ce": 1.01, "Np": 3.64}}, "structure": {"cell": {"a": 8.454, "c": 22.779}, "sites": [["Rb", "3a", 0, 0, 0], ["Rb", "9e", 0.5, 0, 0], ["Ce", "9d", 0.5, 0, 0.5], ["Np", "3b", 0, 0, 0.5], ["S", "6c", 0, 0, 0.2333], ["S", "18h", 0.165, 0.835, 0.5659]], "relaxed_in": "r²SCAN+rVV10", "starting_structure": "a calculated one from the Alexandria database"}, "ground_state": {"method": "r²SCAN+rVV10", "program": "dft", "energy_above_hull_meV_per_atom": 0}, "notes_on_the_results": {"notes": ["By their coarse meshes of k-points, the list's energies can be several meV off.", "The magnetic order is undecided, since the lowest states are too close to rank with confidence. One of them has opposed spins and no net moment, and the values are for another.", "This is the lowest state found from six collinear starts. The list's distances and energies, per Ce or Np atom, are from rougher runs with fewer k-points, on the structure relaxed from parallel spins. With the full k-points, and relaxed only where that promised a gain, the best other state lies within 0.1 meV per Ce or Np atom of it. The best other state turns over less often than the simplest orders do, as with two layers up and two down, or unevenly, as with one spin in four. Against parallel spins, the lowest of the simplest lies at +19.8 meV per Ce or Np atom with the full k-points. The gap depends on the order: in r²SCAN+rVV10 and on the same k-points, another state, with opposed spins and no net moment, has a gap that is 0.07 eV wider. The list leaves out further states, from +126 up.", "Its bands and formation energy have no values with spin–orbit coupling, since the further runs for that didn't find the crystal's gap again, even without the coupling.", "The sizes of their spin moments in μB with the coupling, and in brackets without it, are: Ce 1.00 (1.01), Np 3.48 (3.64), net 6.84 (7.00) per formula unit."]}}